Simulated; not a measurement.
{"formula": "Fe6Ga2C", "space_group": "P4/mmm", "property": "relaxed structure and formation energy", "method": {"name": "r²SCAN", "program": "dft", "known_error": "On magnetic metals in our tests, it missed measured formation enthalpies by 0.08 eV per atom and volumes by 2% on average. Its competing phases and elements may have used any of our builds. Put on one zero, their energies agreed within 0.13 meV per atom in nine of ten, but about one magnetic run in fifty ended in another state."}, "notes": ["A learned potential took the relaxation's first steps, and DFT finished it. No distortion of lower symmetry was looked for, except any that an order of spins or orbitals brings, so the crystal may be unstable against one.", "The hull is built from a list of measured and predicted phases of these elements, in the same method. Most of those were relaxed by a learned potential and then loosely by DFT, which in a few left the potential's cell as it was.", "In our tests the cohesive energies of 22 transition metals missed by 0.4 eV per atom on average, and a compound carries its elements' errors in proportion.", "The states at the Fermi level are averaged over about 0.1 eV.", "A label such as Fe1 counts that element's sites, in the structure's order.", "Our list of phases has no other structure of this formula, so none was compared.", "The relaxed crystal is itself among the listed phases, one from the Materials Project.", "r²SCAN puts the magnetic metals Cr, Fe and Co too low in energy beside many of their compounds, so one that has been made can seem unstable, most of all where that element is among its competing phases. In our tests, the formation energies of CoSb, Co₂P, Zr₂Co, HfCo₂, FeGe, FeSi and Cr₃Si lay about 0.1 to 0.2 eV per atom above measured ones, but those of Pt's alloys with Cr or Fe (CrPt₃, FePt, FePt₃ and Fe₃Pt) lay about as far below.", "r²SCAN can give a metal moments that are too large, or that the real one lacks, and can choose the wrong order."], "caution": "Some of these results are doubtful; see the notes after them.", "values": {"formation_energy_eV_per_atom": -0.007, "energy_above_hull_meV_per_atom": 105, "cohesive_energy_eV_per_atom": 4.59, "band_gap_eV": 0.0, "states_at_fermi_level_per_eV_per_atom": 0.5, "unenhanced_sommerfeld_coefficient_mJ_per_K2_per_mol_of_atoms": 1.17, "density_g_per_cm3": 7.72, "volume_Å3_per_atom": 11.63, "magnetic_order": "ferrimagnetic", "kind_of_order_is_decided_in_this_method": true, "net_moment_μB_per_formula_unit": 5.52, "dimensions_of_bonding": 3, "is_polar": false, "nearest_neighbours_Å": {"Fe–C": 1.93, "Fe–Fe": 2.49, "Fe–Ga": 2.59}, "neighbours": {"Fe1": "8 Fe (4 at 2.49 and 4 at 2.73 Å) and 4 Ga at 2.59 Å [cuboctahedron]", "Fe2": "2 C at 1.93 Å (180° apart), 4 Ga at 2.63 Å and 8 Fe (4 at 2.73 and 4 at 2.74 Å)", "Fe3": "1 C at 1.94 Å, 8 Fe (4 at 2.49 and 4 at 2.74 Å) and 4 Ga at 2.73 Å", "Ga": "12 Fe (4 at 2.59, 4 at 2.63 and 4 at 2.73 Å) [cuboctahedron]", "C": "6 Fe (4 at 1.93 and 2 at 1.94 Å) [CFe₆ octahedron]"}, "shortest_distances_of_other_pairs_Å": {"Ga–Ga": 3.45}, "lowest_mixture_of_other_formulas": [{"formula": "Fe3Ga", "space_group": "Pm-3m", "share_of_atoms": 0.889, "formation_energy_eV_per_atom": -0.126, "structure_is_from": "the Materials Project"}, {"formula": "C", "share_of_atoms": 0.111}], "energy_above_that_mixture_meV_per_atom": 105}, "structure": {"cell": {"a": 3.861, "c": 7.021}, "sites": [["Fe", "2e", 0, 0.5, 0.5], ["Fe", "2f", 0, 0.5, 0], ["Fe", "2g", 0, 0, 0.2769], ["Ga", "2h", 0.5, 0.5, 0.2541], ["C", "1a", 0, 0, 0]], "relaxed_in": "r²SCAN", "before_relaxation": {"source": "a calculated one from the Materials Project", "space_group": "P4/mmm", "cell": {"a": 3.777, "c": 7.123}, "sites": [["Fe", "2e", 0, 0.5, 0.5], ["Fe", "2f", 0, 0.5, 0], ["Fe", "2g", 0, 0, 0.2697], ["Ga", "2h", 0.5, 0.5, 0.2527], ["C", "1a", 0, 0, 0]]}}, "notes_on_the_results": {"notes": ["The formation energy is relative to ferromagnetic bcc Fe, α-Ga and graphite.", "Against the structure on which the magnetic orders were first compared, the lowest one's relaxation strains the crystal by up to 3.4%."]}, "run_times": {"relaxation_and_ground_state": ["The learned potential PET-OMat, first guess at the structure, which DFT may not use (9 atoms): 8 s on 4 vCPUs (AMD EPYC).", "r²SCAN single point, 36 runs: from 7 s (9 atoms, 384 k-points, spin-polarised, light settings) to 2.5 min (18 atoms, 243 k-points, spin-polarised, light settings) on 4 vCPUs, summing to 16 min.", "r²SCAN single point, 2 runs (18 atoms, spin-polarised, light settings): 10 s (256 k-points) and 14 s (216 k-points) on 16 vCPUs (AMD EPYC).", "r²SCAN relaxation, 4 runs (spin-polarised): from 20 s (9 atoms, 384 k-points, 6 steps) to 2.1 min (18 atoms, 245 k-points, 7 steps) on 4 vCPUs, summing to 3.7 min.", "r²SCAN relaxation (18 atoms, 245 k-points, spin-polarised, 6 steps): 5 s on one H100 GPU.", "r²SCAN single point with band energies (9 atoms, 810 k-points, bands at 205 k-points, spin-polarised): 38 s on 4 vCPUs (Intel Xeon 6975P-C).", "Together these used 90 vCPU-minutes and 5 s of an H100."]}}